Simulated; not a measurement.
{"formula": "Y5Bi4Se", "space_group": "I4/m", "property": "surface energy and work function", "of": {"face": "(1 1 0)", "terminations": ["Bi, with Y at 0.09 Å beneath it as cut", "YBi, with YBi at 1.47 Å beneath it as cut"]}, "method": {"name": "r²SCAN+rVV10 on a slab", "program": "dft", "known_error": "In our r²SCAN tests, work functions were 0.2 eV too low on average and up to 0.7 (37 faces of 16 crystals), and five elements' mean surface energies within 21% of measurement; compounds' are untested."}, "notes": ["The surface stress is rough: in our test on one face of a metal, it went from 0.8 to 1.9 N/m with the mesh and the thickness.", "The cut breaks 11.7 Y–Bi (3.09 to 3.14 Å) and 2.3 Y–Se (3.01 Å) bonds per nm², for the two new faces together.", "The slab's two sides differ, so its energy and stress are their means, and any pair of numbers is in the order of the terminations.", "The slab is bare and stoichiometric. A learned potential (PET-OMat) chose its cut and starting positions, from which r²SCAN+rVV10 relaxed it, with its middle held. A reconstruction may have been missed, and no other thickness was tried.", "The values leave out spin–orbit coupling."], "values": {"mean_surface_energy_J_per_m2": 0.94, "work_function_eV": [3.54, 3.72], "mean_tensile_surface_stress_averaged_over_directions_N_per_m": 0.9, "outer_atoms_move_out_from_slab_middle_A": [{"Bi": 0.26}, {"Bi": 0.19, "Y": -0.25}]}, "structure": {"cell": {"a": 9.78, "c": 6.205}, "sites": [["Y", "2a", 0, 0, 0], ["Y", "8h", 0.209, 0.4007, 0], ["Bi", "8h", 0.0962, 0.699, 0], ["Se", "2b", 0, 0, 0.5]], "relaxed_in": "r²SCAN+rVV10", "starting_structure": "a calculated one from the Alexandria database", "slab": {"atoms": 20, "thickness_A": 13.8, "surface_cell": {"a": 6.21, "b": 7.58, "gamma": 65.8}}}, "ground_state": {"method": "r²SCAN+rVV10", "program": "dft", "energy_above_hull_meV_per_atom": 9, "magnetic_order": "none"}, "notes_on_the_results": {"notes": ["Another cut of this face gives 0.99 J/m²."]}, "run_times": {"this_property": ["The learned potential PET-OMat, first guess at the structure, which DFT may not use (10 atoms): 8 s on 4 vCPUs (AMD EPYC).", "The learned potential PET-OMat, screening and relaxations of candidate slabs, 3 runs (at most 112 atoms): from 41 s (1 face) to 2.8 min (14 faces) on 16 vCPUs (Intel Xeon), summing to 4.3 min.", "r²SCAN+rVV10 relaxation in a fixed cell, 5 runs (cell with vacuum): from 31 s (20 atoms, 36 k-points, 4 steps) to 1.9 min (60 atoms, 12 k-points, 5 steps) on 16 vCPUs (AMD EPYC), summing to 4.3 min.", "r²SCAN+rVV10 single point, 9 runs: from 31 s (20 atoms, 81 k-points, cell with vacuum) to 2.0 min (60 atoms, 27 k-points, cell with vacuum) on 16 vCPUs, summing to 8.3 min.", "Together these used 4.5 vCPU-hours.", "These runs were for 5 cuts of its faces together."]}}